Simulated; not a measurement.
{"formula": "Mg3Ni2Ag", "space_group": "P4/mmm", "property": "magnetic moments under pressure", "method": {"name": "r²SCAN, from cells of slightly less and more volume with the shape and atoms relaxed, at 0 K", "program": "dft", "known_error": "In our tests of r²SCAN on three strongly magnetic metals, the net moment's fall with pressure was within 12% of the measured one in two of them, but three times too small in YFe₂, and in 29 crystals whose d ln m/d ln V was 1 or more, another meta-GGA found no magnetic order in half, and typically differed by a factor of two in the rest."}, "caution": "The crystal's structure or ground state is in some doubt; see the notes after the results.", "structure": {"cell": {"a": 3.016, "c": 10.026}, "sites": [["Mg", "1a", 0, 0, 0], ["Mg", "2g", 0, 0, 0.3051], ["Ni", "2h", 0.5, 0.5, 0.1511], ["Ag", "1d", 0.5, 0.5, 0.5]], "relaxed_in": "r²SCAN", "starting_structure": "a calculated one from the Alexandria database"}, "values": {"log_moment_slope_with_log_volume": 3.1, "hydrostatic_bulk_modulus_GPa": 83.8}, "ground_state": {"method": "r²SCAN", "program": "dft", "energy_above_hull_meV_per_atom": 48, "magnetic_order": "antiferromagnetic", "kind_of_order_is_decided_in_this_method": false}, "notes_on_the_results": {"notes": ["With 2% less and more volume (steps of 0.02 in ln V), and the shape and atoms relaxed, in the same magnetic order, the pressure changes by +1.75 and −1.60 GPa, which is a bulk modulus of 83.8 GPa. Each 1% of volume changes a by 0.31% and c by 0.38%.", "The integral of the spin density's size, which is 0.13 μB per atom, changes by −6.18% when squeezed and by +6.22% when stretched, so d ln m/d ln V is 3.10.", "The remaining notes are on the crystal's structure and ground state.", "The magnetic order is undecided, since the lowest states are too close to rank with confidence. DFT often gives a metal weak moments that the real one lacks, so this one's may not be real."]}, "run_times": {"this_property": ["r²SCAN relaxation in a fixed cell, 7 runs (6 atoms, 972 k-points, spin-polarised): from 10 s (2 steps) to 23 s (3 steps) on 16 vCPUs (AMD EPYC), summing to 1.9 min."]}}